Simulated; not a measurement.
{"formula": "C30H32N2O2S2Si2", "space_group": "P-1", "property": "band gap", "method": {"name": "HSE06, without phonons or spin–orbit coupling, but for the values that name the coupling", "program": "dft", "known_error": ""}, "notes": ["Coordinates of k are in the reciprocal axes of the conventional cell."], "values": {"band_gap_eV": 2.44, "gap_type": "direct", "valence_top_at": "zone-boundary point k = (0, 0.5, 0)", "conduction_bottom_at": "zone-boundary point k = (0, 0.5, 0)", "least_direct_gap_eV": 2.44, "band_gap_with_spin_orbit_eV": 2.44}, "structure": {"cell": {"a": 5.524, "b": 11.497, "c": 11.81, "alpha": 98.89, "beta": 98.33, "gamma": 96.85}, "sites": [["N", "2i", 0.2045, 0.4616, 0.4047], ["H", "2i", 0.0624, 0.5959, 0.9394], ["H", "2i", 0.059, 0.8817, 0.8485], ["H", "2i", 0.1262, 0.7251, 0.0497], ["H", "2i", 0.1069, 0.3929, 0.9415], ["H", "2i", 0.075, 0.9919, 0.1035], ["H", "2i", 0.0941, 0.7033, 0.7017], ["H", "2i", 0.1987, 0.0834, 0.2394], ["H", "2i", 0.1097, 0.9148, 0.5554], ["H", "2i", 0.3141, 0.3712, 0.7659], ["H", "2i", 0.3112, 0.5247, 0.1073], ["H", "2i", 0.3925, 0.0118, 0.5778], ["H", "2i", 0.4134, 0.1916, 0.918], ["H", "2i", 0.3704, 0.8857, 0.6463], ["H", "2i", 0.3986, 0.8375, 0.1909], ["H", "2i", 0.4775, 0.81, 0.831], ["H", "2i", 0.4548, 0.9413, 0.0985], ["Si", "2i", 0.1829, 0.0476, 0.7483], ["C", "2i", 0.0275, 0.0449, 0.18], ["C", "2i", 0.0261, 0.1667, 0.6979], ["C", "2i", 0.0179, 0.3439, 0.0003], ["C", "2i", 0.0551, 0.7475, 0.3343], ["C", "2i", 0.0565, 0.5296, 0.3502], ["C", "2i", 0.1512, 0.6513, 0.3731], ["C", "2i", 0.1736, 0.5292, 0.7244], ["C", "2i", 0.2256, 0.6541, 0.7436], ["C", "2i", 0.2712, 0.9565, 0.62], ["C", "2i", 0.346, 0.4674, 0.7796], ["C", "2i", 0.3919, 0.3495, 0.1303], ["C", "2i", 0.4059, 0.5247, 0.4669], ["C", "2i", 0.4381, 0.7136, 0.815], ["C", "2i", 0.4622, 0.1227, 0.8543], ["C", "2i", 0.4396, 0.4735, 0.1482], ["O", "2i", 0.1895, 0.2832, 0.0619], ["S", "2i", 0.4333, 0.6755, 0.4655]], "relaxed_in": "r²SCAN+rVV10", "starting_structure": "a measured one from the Crystallography Open Database"}, "ground_state": {"method": "r²SCAN+rVV10", "program": "dft", "energy_above_hull_meV_per_atom": 285, "band_gap_eV": 1.87, "magnetic_order": "none"}, "notes_on_the_results": {"notes": ["The valence bands are as high at a point near k = (−0.17, 0.25, 0.5), to within 0.01 eV.", "Spin–orbit coupling doesn't change the gap in r²SCAN on this structure, and so is taken not to change HSE06's.", "The remaining notes are on the crystal's structure and ground state.", "Its volume ends 6% smaller than in the measured structure from which it began. The calculation leaves out thermal and zero-point expansion."]}, "run_times": {"this_property": ["HSE06 single point with band energies (70 atoms, 12 k-points, bands at 7 k-points): 55 s on 32 vCPUs (Intel Xeon).", "r²SCAN single point, 2 runs (70 atoms): 9 s (16 k-points) and 30 s (63 k-points) on 16 vCPUs (Intel Xeon).", "r²SCAN single point with band energies, 3 runs (70 atoms, 16 k-points): from 28 s (bands at 15 k-points) to 48 s (bands at 52 k-points) on 16 vCPUs, summing to 1.8 min.", "r²SCAN+SOC single point with band energies (70 atoms, 16 k-points, with a search for the band edges over many further k-points): 83 s on 16 vCPUs (Intel Xeon).", "Together these used 90 vCPU-minutes.", "Of these, the runs added for a study of the band edges with spin–orbit coupling (methods run: r²SCAN, r²SCAN+SOC) used 61 vCPU-minutes.", "A calculation may also rest on runs that weren't added for it."]}}